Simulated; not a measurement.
{"property": "core-level binding energies and their shifts (XPS)", "surface": "bare cubic TaN(100), distorted", "species": "ZrCl4 (zirconium tetrachloride), adsorbed whole. Its Zr is bonded to 1 N and 2 Ta of the surface; 4 of its Cl are each bonded to 1 Ta of the surface.", "structure_from": "r²SCAN+rVV10 in our DFT code relaxed it, after a search with a learned potential. It's the lowest structure found in which the adsorbate stays whole, and its reactions, which may lead lower, weren't searched for. In that functional it lies at -4.63 eV from the clean slab and the free adsorbate.", "series": ["Core levels after adsorption of compounds of Zr on bare cubic TaN(100), distorted, changing the ligands", "Core levels after adsorption of the compounds MCl4 on bare cubic TaN(100), distorted, changing the central atom M", "Core levels after adsorption of ZrCl4 on the bare (100) faces of cubic nitrides and carbides, changing the compound"], "slab": "The slab was cut from the bulk crystal, with 3 atomic layers. The lowest is held at the bulk's places. The best arrangements from annealing with the learned potential PET-MAD-S were at most 0.01 eV lower in DFT. Here its cell has 48 Ta, 48 N, Zr and 4 Cl in all, on 1.54 nm², which makes 0.65 of the added species per nm². Real cubic TaN has vacancies. This perfect, thin slab distorts, which lifts one top N in four and lowers the energy by about 0.17 eV for each top Ta. That pattern is this cell's, not a measured one, and an adsorbate can change it. The clean face is metastable, as a rearranged form of a slab of 64 atoms lies about 0.9 eV lower in r²SCAN+rVV10.", "definition": "A binding energy is the energy that takes one electron out of that atom's core shell, with the other electrons relaxed and the nuclei held, as in the main line of an X-ray photoelectron spectrum (XPS). It counts from the Fermi level. For a shift from a gas, the clean face's work function is added. A shift is this line less the other, so that a positive one is a higher binding energy. Its initial-state part is the change in the depth of the shell's Kohn–Sham level without a hole, and its final-state part is the rest, which is negative where the hole is better screened. Satellites, multiplets and vibrations are left out.", "method": "Plane-wave PAW DFT in VASP 6.6.1, in r²SCAN, RPBE and PBEsol, all on that one structure, with a cutoff of 450 eV, real-space projectors, Gaussian smearing of 0.15 eV, a Γ-centred 3×3 mesh, and the Coulomb kernel cut off across the vacuum. The PAW files are Ta_pv, N_GW, Zr_sv and Cl_GW. Each energy is the difference of two self-consistent total energies, with and without the hole (ΔSCF). The hole is spherical and has no spin, and the rest of the core is frozen. The runs have no spin. The electron goes to the Fermi level. Our own classical correction, for a charge and its mirror image with the calculated dipole, takes out the repulsion of the hole's periodic images. Charges are Bader's, from critic2, and count the hole's own. They're only a rough guide to a shift, since a hole makes its atom's basin swell, and the border between two atoms of one element moves easily. So a species' gain of Bader electrons overstates what the hole draws from the slab, most of all where its atom is bonded to the surface. A bond here is a distance within about 0.4 Å of the sum of two covalent radii.", "scale": "The calculation gives only differences, so each functional is made to match one measured line of each element, which no shift depends on: Zr 3d5/2 at 178.8 eV from the Fermi level in zirconium (as given by the X-Ray Data Booklet); Cl 2p3/2 at 207.39 eV in HCl gas (as given by Beach, 1985); Ta 4f7/2 at 21.6 eV from the Fermi level in tantalum (as given by the X-Ray Data Booklet); N 1s at 405.52 eV in NH3 gas (as given by Jana and Herbert, 2023).", "known_errors": "Our lab check was on faces of metals, clean and with atoms or small molecules. r²SCAN missed 19 measured shifts of the substrate's own top atoms by 0.07 eV on average, or 20% of their mean size (RPBE by 0.06 eV and PBEsol by 0.06 eV), and by 0.1 at most, and had the right sign in 15 of the 15 of 0.2 eV or more. It missed 34 binding energies by 0.20 eV on average, or 0.05% (RPBE by 0.26 eV and PBEsol by 0.27 eV), and by 0.7 at most. In a change of those from one species or surface to another it missed by 0.29 eV, or 23% of the changes' mean size. That met our own marks. It had no case like this one, with such a species on this sort of substrate, so these values' errors may be larger. A transition metal's own line in a compound is less sure: r²SCAN missed 6 measured shifts of Ti, Cr, Fe and Co between gases by 0.45 eV on average, or 18% (HSE06 by 0.30 eV). The scale of Zr and Ta is set in a metallic crystal, and carries over to other materials less well. On such scales r²SCAN's binding energies of gases were off from measurements by -0.1 to +0.1 eV for Sn, -1.2 to -0.3 eV for Ti, -1.1 to -0.3 eV for Cr, +0.3 to +0.4 eV for Fe and +0.2 to +0.9 eV for Co (at most 0.3%), and no other element was tested. A distance between such a line and another element's has that error too, and shifts between like compounds should be surer. On the molecules by which we chose the PAW files, r²SCAN's shifts differed on average from those of all-electron PySCF, whose whole core relaxes, by 0.05 eV for Zr (2%; 4 molecules; 0.05 eV in the final-state part alone), 0.09 eV for Cl (3%; 7 molecules; 0.03 eV in the final-state part alone), 0.19 eV for Ta (6%; 3 molecules; 0.07 eV in the final-state part alone) and 0.04 eV for N (1%; 8 molecules; 0.02 eV in the final-state part alone). In tests on Al, Cu or Ru, a line moved by 0.02 eV on average and 0.07 at most with the holes twice as far apart, at the same coverage (6 holes, in PBEsol); by 0.01 eV on average and 0.02 at most with a finer k-mesh (6 holes, in PBEsol); by 0.04 eV on average and 0.14 at most with a cutoff of 600 eV and exact projectors (6 holes, in r²SCAN). At the top of a tall species the holes' distance moved one by 0.11 eV. No thicker slab of a metal was tested. No shift of a surface species from a free molecule was checked against measurements, and such a one also has the error of the face's vacuum level. The lines are for this coverage, and include the field of the species in the other cells. In three PBEsol tests outside metals, a quarter of the coverage moved a line by 0.14 to 0.37 eV, or 14 to 27% of the species' change to the vacuum level. A line also depends on its structure: bonds 0.02 Å shorter moved one molecule's Hf 4f by 0.22 eV.", "substrate": {"about": "Its own lines are of a hole in a supercell of 128 atoms of the bulk crystal, at the slab's calculated lattice. The scales' crystals have lattices of their own, so even a pure metal's line can differ a little from the one that sets its scale.", "doubt": "Ta's levels in the clean slab's middle lie 0.8 eV higher than the bulk's, from the Fermi level in r²SCAN. So the slab is probably too thin, or too distorted, and its lines and shifts may be off by as much.", "binding_energy_eV": {"Ta 4f7/2": {"r²SCAN": 24.02, "RPBE": 23.92, "PBEsol": 23.89}, "N 1s": {"r²SCAN": 398.42, "RPBE": 398.45, "PBEsol": 398.64}}, "clean_face's_work_function_eV": {"r²SCAN": 3.28, "RPBE": 3.18, "PBEsol": 3.49}, "work_function_with_the_species_in_r²SCAN_eV": 3.62}, "lines": [{"line": "Zr 3d5/2", "atom": "Zr1", "which_is": "Zr in ZrCl4, bonded to 4 Cl, and to N and 2 Ta of the surface", "atoms_like_it_with_itself": 1, "bond_lengths_ang": {"Cl": [2.51, 2.51, 2.56, 2.56], "surface N": [2.17], "surface Ta": [2.9, 2.91]}, "height_over_the_clean_face's_outermost_heavy_atom_ang": 1.6, "binding_energy_eV": {"r²SCAN": 179.97, "RPBE": 179.88, "PBEsol": 179.87}, "shifts": [{"from": "free ZrCl4's Zr bonded to 4 Cl", "eV": {"r²SCAN": -6.1, "RPBE": -5.93, "PBEsol": -5.6}, "initial-state_part_in_r²SCAN_eV": -2.59, "final-state_part_in_r²SCAN_eV": -3.51}], "in_r²SCAN": {"bader_charge_without_and_with_the_hole_e": [1.81, 1.45], "species'_gain_of_bader_electrons_with_the_hole": 1.26, "correction_for_the_hole's_images_already_included_eV": 0.0}}, {"line": "Cl 2p3/2", "atom": "Cl2", "which_is": "Cl in ZrCl4, bonded to Zr, and to Ta of the surface", "atoms_like_it_with_itself": 4, "bond_lengths_ang": {"Zr": [2.56], "surface Ta": [2.54]}, "height_over_the_clean_face's_outermost_heavy_atom_ang": 1.9, "binding_energy_eV": {"r²SCAN": 199.67, "RPBE": 199.63, "PBEsol": 199.62}, "shifts": [{"from": "free ZrCl4's Cl bonded to Zr", "eV": {"r²SCAN": -3.05, "RPBE": -3.08, "PBEsol": -2.9}, "initial-state_part_in_r²SCAN_eV": -0.88, "final-state_part_in_r²SCAN_eV": -2.17}], "in_r²SCAN": {"bader_charge_without_and_with_the_hole_e": [-0.69, -0.06], "species'_gain_of_bader_electrons_with_the_hole": 0.59, "range_of_the_like_atoms'_initial-state_shifts_from_this_one_eV": [0.0, 0.16], "correction_for_the_hole's_images_already_included_eV": -0.01}}, {"line": "Ta 4f7/2", "atom": "Ta3", "which_is": "surface Ta bonded to 5 N, and to Cl and Zr of the species", "atoms_like_it_with_itself": 2, "bond_lengths_ang": {"N": [2.22, 2.25, 2.26, 2.26, 2.32], "species Cl": [2.51], "species Zr": [2.9]}, "height_over_the_clean_face's_outermost_heavy_atom_ang": -0.5, "binding_energy_eV": {"r²SCAN": 23.82, "RPBE": 23.72, "PBEsol": 23.69}, "shifts": [{"from": "the substrate's own line", "eV": {"r²SCAN": -0.2, "RPBE": -0.2, "PBEsol": -0.2}, "initial-state_part_in_r²SCAN_eV": -0.31, "final-state_part_in_r²SCAN_eV": 0.11}], "in_r²SCAN": {"bader_charge_without_and_with_the_hole_e": [1.76, 1.28], "correction_for_the_hole's_images_already_included_eV": 0.0}}, {"line": "N 1s", "atom": "N4", "which_is": "surface N bonded to 5 Ta, and to Zr of the species", "atoms_like_it_with_itself": 1, "bond_lengths_ang": {"Ta": [2.19, 2.2, 2.21, 2.26, 2.27], "species Zr": [2.17]}, "height_over_the_clean_face's_outermost_heavy_atom_ang": -0.6, "binding_energy_eV": {"r²SCAN": 398.07, "RPBE": 398.14, "PBEsol": 398.33}, "shifts": [{"from": "the substrate's own line", "eV": {"r²SCAN": -0.35, "RPBE": -0.31, "PBEsol": -0.3}, "initial-state_part_in_r²SCAN_eV": -0.39, "final-state_part_in_r²SCAN_eV": 0.04}], "in_r²SCAN": {"bader_charge_without_and_with_the_hole_e": [-1.83, -1.5], "correction_for_the_hole's_images_already_included_eV": 0.0}}, {"line": "Ta 4f7/2", "atom": "Ta5", "which_is": "surface Ta bonded to 5 N, and to Cl of the species", "atoms_like_it_with_itself": 2, "bond_lengths_ang": {"N": [2.14, 2.2, 2.21, 2.22, 2.31], "species Cl": [2.54]}, "height_over_the_clean_face's_outermost_heavy_atom_ang": -0.7, "binding_energy_eV": {"r²SCAN": 24.09, "RPBE": 23.94, "PBEsol": 23.91}, "shifts": [{"from": "the substrate's own line", "eV": {"r²SCAN": 0.07, "RPBE": 0.02, "PBEsol": 0.01}, "initial-state_part_in_r²SCAN_eV": -0.05, "final-state_part_in_r²SCAN_eV": 0.12}], "in_r²SCAN": {"bader_charge_without_and_with_the_hole_e": [1.92, 1.43], "correction_for_the_hole's_images_already_included_eV": 0.0}}], "agreement_of_the_functionals": {"shifts_whose_sign_they_agree_on": 4, "shifts_whose_sign_they_disagree_on": 0, "other_shifts_within_0.1_eV_of_zero_in_one_or_more": 1, "their_mean_span": "0.16 eV, or 8% of the shifts' mean size"}, "clean_face's_top_atoms'_binding_energies_in_r²SCAN_eV": ["N bonded to 5 Ta, 0.0 Å deep: 397.65", "Ta bonded to 5 N, 0.7 Å deep: 23.85", "N bonded to 5 Ta, 0.6 Å deep: 397.33"], "structure": {"about": "In Å, with z along the outward normal. The atoms with lines are numbered, and the rest of the species and the slab's nearest atoms follow.", "cell_ang": [[12.409, 0.0, 0.0], [0.0, 12.409, 0.0], [0.0, 0.0, 17.0]], "atoms": ["Zr1 0.00 0.00 0.00", "Cl2 1.83 1.76 0.33", "Ta3 -1.43 -1.44 -2.08", "N4 0.32 0.00 -2.14", "Ta5 1.72 -1.70 -2.21", "Cl -1.76 1.75 0.39", "Cl 1.83 -1.76 0.33", "Cl -1.76 -1.75 0.39", "N 3.25 -3.19 -2.07", "Ta -0.09 0.00 -4.29", "Ta 1.72 1.70 -2.21", "N 0.07 -3.14 -2.01", "N 1.64 -1.35 -4.41", "N -3.10 0.00 -2.16", "N -1.46 -1.73 -4.31", "Ta -1.43 1.45 -2.08", "N 3.28 0.00 -2.14", "N -3.02 -3.13 -2.16", "Ta 3.02 -3.06 -4.29", "Ta 0.27 -3.09 -4.25", "N 1.64 1.35 -4.41", "Ta -2.82 0.00 -4.33", "Ta 1.55 -4.78 -2.25", "N 3.25 3.19 -2.07", "Ta 3.38 0.00 -4.28", "N 0.07 3.14 -2.01", "N -3.02 3.13 -2.16", "Ta 4.91 -1.63 -2.25", "Ta -4.66 -1.66 -2.25", "Ta -3.13 -3.10 -4.37", "N -1.46 1.73 -4.31", "Ta -1.30 -4.78 -2.23"]}, "run_times": ["the ground state of a slab in VASP, in PBEsol and then RPBE and then r²SCAN (101 atoms): 2,020 s on 16 vCPUs (AMD EPYC).", "a core hole of a slab in VASP, in PBEsol and then RPBE and then r²SCAN, 5 runs (101 atoms): 1,731 to 2,946 s each on 16 vCPUs (AMD EPYC, Intel Xeon)."]}